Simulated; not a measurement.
{"formula": "C10H4Cl6N2", "space_group": "C2/c", "property": "refractive index and optical absorption", "method": {"name": "r²SCAN+rVV10 by independent particles, moved to HSE06's gap, without excitons, local fields, phonons or spin–orbit coupling", "program": "dft", "known_error": "In our tests on three crystals of molecules or rare-gas atoms the refractive index was 6 to 9% too high, partly because their relaxed cells are denser than the measured ones."}, "notes": ["Local fields, which are strong in a molecule or a molecular ion, would lower the index most along its bonds, and can halve the birefringence.", "The onsets rest on HSE06's gap, which is too narrow in such crystals, and leave out excitons, which lower a real edge and so take back much of that error, or reverse it. In our two tests, that gap lay 0.3 and 0.4 eV above the measured edge of absorption.", "Coordinates of k are in the reciprocal axes of the conventional cell.", "The remaining notes are on the crystal's structure and ground state.", "In a crystal of molecules, the gap in r²SCAN+rVV10 was typically 35 to 45% narrower than by G₀W₀ in our tests."], "values": {"refractive_index_at_long_wavelengths": 1.84, "electronic_permittivity": 3.39, "refractive_index_at_589_nm": 1.89, "refractive_index_at_589_nm_by_polarisation": {"at 27° from a": 1.7, "along b": 1.91, "at 48° from c": 2.05}, "birefringence_at_long_wavelengths": 0.299, "birefringence_at_589_nm": 0.351, "abbe_number": 22, "onset_of_direct_absorption_at_1_per_μm_eV": 4.37, "onset_above_band_gap_eV": 0.28, "onset_of_direct_absorption_at_10_per_μm_eV": 4.49, "direct_absorption_at_589_nm_per_μm": 0, "efficiency_of_an_ideal_solar_cell_0.5_μm_thick_by_direct_absorption_percent": 0.0}, "structure": {"cell": {"a": 19.598, "b": 6.562, "c": 10.494, "beta": 111.09}, "sites": [["C", "4e", 0, 0.0465, 0.25], ["C", "4e", 0, 0.8294, 0.25], ["C", "8f", 0.0508, 0.1472, 0.3629], ["C", "8f", 0.0931, 0.1802, 0.9578], ["C", "8f", 0.0979, 0.034, 0.4678], ["C", "8f", 0.1433, 0.3195, 0.0696], ["H", "8f", 0.0523, 0.3125, 0.3655], ["H", "8f", 0.1375, 0.1074, 0.5555], ["N", "8f", 0.0466, 0.2797, 0.8543], ["Cl", "8f", 0.0891, 0.4833, 0.1296], ["Cl", "8f", 0.1962, 0.4715, 0.997], ["Cl", "8f", 0.2034, 0.1832, 0.2119]], "relaxed_in": "r²SCAN+rVV10", "starting_structure": "a measured one from the Crystallography Open Database"}, "ground_state": {"method": "r²SCAN+rVV10", "program": "dft", "energy_above_hull_meV_per_atom": 224, "magnetic_order": "none"}, "notes_on_the_results": {"notes": ["Every transition is moved up by 1.06 eV, which makes the least direct gap 4.10 eV, as in HSE06. That is also its band gap, to within 0.02 eV.", "The transition across r²SCAN+rVV10's least direct gap, at the zone-boundary point k = (0.5, 0.5, 0), is forbidden or nearly so: its Kane energy 2|p|²/m is under 0.01 eV. The first transition at that point whose mean Kane energy is 1 eV or more lies 0.51 eV higher.", "Some polarisation reaches 1 per μm at 4.22 eV, and at 4.46 eV all of them do, a spread of 0.24 eV. The first polarisation lies at 11° from c and the last at 20° from a, 59° apart.", "Up to 11 eV, the mean ε₂, smoothed by 0.1 eV, has peaks of 5.1 at 4.7 eV, 3.6 at 5.7 eV, 2.0 at 8.0 eV and 1.8 at 9.4 eV.", "The remaining notes are on the crystal's structure and ground state.", "Another structure of this formula, a measured one (COD 2211775) in space group P2_1/c, made of separate C₅H₂NCl₃ molecules, lies 11 meV per atom below the crystal."]}, "run_times": {"this_property": ["HSE06 single point with band energies (44 atoms, 9 k-points, bands at 6 k-points): 34 s on 16 vCPUs (Intel Xeon).", "r²SCAN+rVV10 single point with independent-particle optics (44 atoms, 36 k-points, 229 bands, k·p interpolation between the k-points): 33 s on 16 vCPUs (Intel Xeon).", "r²SCAN+rVV10 single point with independent-particle optics (44 atoms, 36 k-points, 1 k-point for the optics, 69 empty bands): 30 s on 16 vCPUs (AMD EPYC).", "Together these used 26 vCPU-minutes."]}}